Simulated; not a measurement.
{"formula": "PbTe2", "space_group": "Pnnm", "property": "orbital make-up of the electronic states", "method": {"name": "r²SCAN+rVV10, with Löwdin's projections of the states", "program": "our DFT code", "known_error": "In our tests on 61 crystals, our DFT code and VASP agreed within 0.05 eV on a centre and 1 point on a share nine times in ten, but another choice of orbitals often changes a share by 10 to 60% of itself, and typically moves a centre by 0.1 eV, or by 0.3 for an early metal's d and 0.7 for a metal's p."}, "notes": ["Our DFT code projects the states on free atoms' orbitals, made orthogonal by Löwdin's method, and our own script averages over energy, so counts and shares are approximate.", "A shell's centre is the mean energy of the middle 80% of its filled states, over all its element's atoms, and its marks are the means around their 10% and 90% points. Its count includes its share of the bonds, so a formally empty shell has one too.", "Energies are from the valence-band top, and states are counted down to −17 eV. A shell may have gaps between its marks, so its centre is a mean and needn't be a level. Weight in a distant band can pull a mark far out, and the centre too.", "The shares of the highest filled and the lowest empty state are means over any states that are degenerate with them. Those within 0.3 eV can differ, since a flatter band nearby can outweigh that state.", "The rest of the states lies in shells that aren't named, such as most elements' outer s, or in no orbital, as between the atoms.", "These states are calculated without spin–orbit coupling, which would split Pb 6p and Te 5p, and could mix or swap the make-up of the band edges.", "The remaining notes are on the crystal's structure and ground state.", "Without spin–orbit coupling, the gap in r²SCAN+rVV10 of a compound of Pb, Bi or Po can be far wider than the real one, as it is in PbTe and Bi₂Te₃.", "With spin–orbit coupling a gap in r²SCAN+rVV10 is usually too narrow, so it needn't be nearer the real one than the gap without."], "structure": {"cell": {"a": 6.124, "b": 7.969, "c": 4.711}, "sites": [["Pb", "2a", 0, 0, 0], ["Te", "4g", 0.1666, 0.3838, 0]], "relaxed_in": "r²SCAN+rVV10", "starting_structure": "a calculated one from the Alexandria database"}, "values": {"filled_shells": {"Pb 6s": {"electrons_per_atom": 1.9, "centre_eV": -8.04, "lower_mark_eV": -10.6, "upper_mark_eV": -2.5}, "Pb 6p": {"electrons_per_atom": 1.8, "centre_eV": null, "lower_mark_eV": null, "upper_mark_eV": -1.4}, "Te 5s": {"electrons_per_atom": 1.8, "centre_eV": -11.43, "lower_mark_eV": -12.8, "upper_mark_eV": -8.1}, "Te 5p": {"electrons_per_atom": 4.2, "centre_eV": -2.81, "lower_mark_eV": -5.7, "upper_mark_eV": -0.9}}, "shares_within_0.3_eV_of_the_valence_band_top_percent": {"Te 5p": 77, "Pb 6s": 15, "Pb 6p": 4, "Te 5s": 1, "the rest": 3}, "shares_within_0.3_eV_of_the_conduction_band_bottom_percent": {"Te 5p": 61, "Pb 6p": 24, "Te 5s": 9, "Pb 6s": 1, "the rest": 5}, "shares_of_the_highest_filled_state_percent": {"Te 5p": 74, "Pb 6s": 19, "the rest": 7}, "shares_of_the_lowest_empty_state_percent": {"Te 5p": 57, "Pb 6p": 26, "Te 5s": 8, "Pb 6s": 3, "the rest": 5}}, "ground_state": {"method": "r²SCAN+rVV10", "program": "our DFT code", "energy_above_hull_meV_per_atom": 108, "magnetic_order": "none"}, "notes_on_the_results": {"notes": ["Part of Pb 6p lies far down, among the s bands, which pull its lower mark down to −10.5 eV, and can pull its centre too, which comes out at −3.72 eV, so neither is given as a value.", "The remaining notes are on the crystal's structure and ground state.", "Another structure of this formula, one built by analogy with a form of PbSe₂, in space group I4/mcm, lies 58 meV per atom below the crystal."]}, "run_times": {"this_property": ["Our DFT code, r²SCAN+rVV10 single point with density of states (6 atoms, 120 k-points, 756-point k-mesh for the density of states): 15 s on 16 vCPUs (AMD EPYC)."]}}